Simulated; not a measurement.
{"formula": "C13H20N2O5", "space_group": "C2/c", "property": "Bader charges", "method": {"name": "r²SCAN+rVV10, with Bader's analysis of the density", "program": "our DFT code", "known_error": "In our tests on over 100 crystals, our DFT code's and VASP's mean charges of an element differed by 0.01 e in the median, and by about 0.3 e at most, in perchlorates, where our DFT code's match a calculation with all the electrons."}, "notes": ["Sites are numbered by element in the order of the structure's list, and are given only where an element's atoms differ by 0.05 e or more.", "A Bader charge is not an oxidation state: in a salt it's usually smaller, and in an alloy it also counts how the atoms share the space.", "Our own script averages the atoms' charges, and gives any maximum of the density on a bond between two like atoms of a non-metal or metalloid to those atoms.", "The remaining notes are on the crystal's structure and ground state.", "In a crystal of molecules, the gap in r²SCAN+rVV10 was typically 35 to 45% narrower than by G₀W₀ in our tests."], "values": {"mean_charges_e": {"C": 0.51, "H": 0.1, "O": -1.22, "N": -1.31}, "charges_of_unlike_sites_e": {"C1": 1.99, "C2": -0.01, "C3": 0.39, "C4": 0.43, "C5": -0.03, "C6": 1.61, "C7": -0.06, "H1": 0.04, "H2": 0.49, "H3": 0.04, "H4": 0.03, "H5": 0.05, "H6": 0.05, "H7": 0.08, "H8": 0.06, "H9": 0.09, "H10": 0.08, "O1": -1.3, "O2": -1.15, "O3": -1.24}, "mean_basin_volumes_Å3": {"C": 8.3, "H": 6.0, "O": 15.3, "N": 14.4}}, "structure": {"cell": {"a": 20.384, "b": 4.536, "c": 16.378, "beta": 117.99}, "sites": [["C", "4e", 0, 0.1289, 0.25], ["C", "8f", 0.0612, 0.2444, 0.0971], ["C", "8f", 0.1322, 0.1103, 0.3636], ["C", "8f", 0.1341, 0.2614, 0.4475], ["C", "8f", 0.1402, 0.2831, 0.1176], ["C", "8f", 0.1696, 0.0934, 0.0679], ["C", "8f", 0.186, 0.4812, 0.1774], ["H", "8f", 0.0233, 0.2703, 0.0235], ["H", "8f", 0.0574, 0.2518, 0.8003], ["H", "8f", 0.0467, 0.4026, 0.1361], ["H", "8f", 0.0514, 0.0223, 0.1151], ["H", "8f", 0.0922, 0.4342, 0.4267], ["H", "8f", 0.1461, 0.2766, 0.3257], ["H", "8f", 0.175, 0.0598, 0.8861], ["H", "8f", 0.1676, 0.3749, 0.7156], ["H", "8f", 0.1892, 0.3527, 0.4906], ["H", "8f", 0.2426, 0.5051, 0.1894], ["O", "4e", 0, 0.4044, 0.25], ["O", "8f", 0.1144, 0.0599, 0.5005], ["O", "8f", 0.2343, 0.0761, 0.0849], ["N", "8f", 0.0618, 0.0286, 0.8036]], "relaxed_in": "r²SCAN+rVV10", "starting_structure": "a measured one from the Crystallography Open Database"}, "ground_state": {"method": "r²SCAN+rVV10", "program": "our DFT code", "energy_above_hull_meV_per_atom": 174, "magnetic_order": "none"}, "notes_on_the_results": {"notes": ["The remaining notes are on the crystal's structure and ground state.", "Its volume ends 6% smaller than in the measured structure from which it began. The calculation leaves out thermal and zero-point expansion."]}, "run_times": {"this_property": ["Our DFT code, r²SCAN+rVV10 single point with Bader charges (80 atoms, 60 k-points): 34 s on 16 vCPUs (AMD EPYC)."]}}